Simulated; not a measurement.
{"formula": "BaNi4As3", "space_group": "P4/mmm", "property": "electric field gradients and quadrupole couplings", "method": {"name": "r²SCAN", "program": "our DFT code", "known_error": "In our tests on 74 crystals, 83 quadrupole couplings of various elements lay typically 10% from the measured ones, and within 25% four times in five, though small ones can be far off."}, "notes": ["The gradients are for atoms at rest. Vzz is the tensor's principal value of largest size. A coupling is the size of eQVzz/h, for the isotope's tabulated quadrupole moment Q (Stone, IAEA, INDC(NDS)-0833, 2021). A site's number counts its element's sites in the structure's order.", "The gradient at Ni is less sure than the known error says. In our repeats of gradients over 0.3 × 10²¹ V/m² that passed our other checks, our DFT code's and VASP's sizes differed by over a quarter at 17 of 48 sites of Ni and 12 of 44 of Ir, against 4% of all others."], "caution": "Some of these results are doubtful; see the notes after them.", "values": {"sites": {"Ba": {"Vzz_1e21_V_per_m2": -8.21, "asymmetry": 0.0, "isotope": "137Ba", "quadrupole_coupling_size_MHz": 46.9, "highest_NQR_line_MHz": 23.4}, "Ni": {"Vzz_1e21_V_per_m2": -1.3, "asymmetry": 0.27, "isotope": "61Ni", "quadrupole_coupling_size_MHz": 5.08, "highest_NQR_line_MHz": 2.57}, "As1": {"Vzz_1e21_V_per_m2": 3.46, "asymmetry": 0.0, "Vzz_axis": "along c", "isotope": "75As", "quadrupole_coupling_size_MHz": 26.0, "highest_NQR_line_MHz": 13.0}, "As2": {"Vzz_1e21_V_per_m2": -5.88, "asymmetry": 0.0, "Vzz_axis": "along c", "isotope": "75As", "quadrupole_coupling_size_MHz": 44.2, "highest_NQR_line_MHz": 22.1}}}, "structure": {"cell": {"a": 3.882, "c": 9.256}, "sites": [["Ba", "1a", 0, 0, 0], ["Ni", "4i", 0, 0.5, 0.3541], ["As", "1b", 0, 0, 0.5], ["As", "2h", 0.5, 0.5, 0.2148]], "relaxed_in": "r²SCAN", "starting_structure": "a calculated one from the Alexandria database"}, "ground_state": {"method": "r²SCAN", "program": "our DFT code", "energy_above_hull_meV_per_atom": 53, "magnetic_order": "none"}, "notes_on_the_results": {"notes": ["By Löwdin's projections, As1's p orbital along the axis of Vzz holds 1.25 electrons, and the two across it 1.31 each on average; As2's p orbital along the axis of Vzz holds 1.35 electrons, and the two across it 1.28 each on average. These counts move charge from anions to cations, so they compare only between sites with like neighbours, and to about 0.03 electron. In our tests an imbalance of under 0.2 electron followed the gradient poorly.", "At Ba and Ni, a coarser mesh of k-points may change the gradient by up to a quarter, or by 0.04 × 10²¹ V/m² where it is small."]}, "run_times": {"this_property": ["Our DFT code, r²SCAN single point with electric field gradients (8 atoms, 2,700 k-points): 15 s on 16 vCPUs (AMD EPYC).", "Our DFT code, r²SCAN single point with electric field gradients (8 atoms, 1,280 k-points): 40 s on 4 vCPUs (AMD EPYC).", "Our DFT code, r²SCAN single point (8 atoms, 648 k-points): 19 s on 4 vCPUs (AMD EPYC).", "Together these used 7.9 vCPU-minutes."]}}